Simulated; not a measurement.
{"formula": "La2NiIr", "space_group": "Amm2", "property": "electric field gradients and quadrupole couplings", "method": {"name": "r²SCAN", "program": "our DFT code", "known_error": "These runs use's own PAW data, which differ from the ground state's."}, "notes": ["The gradients are for atoms at rest. Vzz is the tensor's principal value of largest size. A coupling is the size of eQVzz/h, for the isotope's tabulated quadrupole moment Q (Stone, IAEA, INDC(NDS)-0833, 2021). A site's number counts its element's sites in the structure's order.", "Spin–orbit coupling is left out, which can move the gradients at and beside Ir. In our tests it moved some heavy elements' by next to nothing, and Bi's in Bi₂Se₃ by over half."], "caution": "Some of these results are doubtful; see the notes after them.", "values": {"sites": {"La1": {"Vzz_1e21_V_per_m2": -3.67, "asymmetry": 0.75, "isotope": "139La", "quadrupole_coupling_size_MHz": 18.3, "highest_NQR_line_MHz": 3.68}, "La2": {"Vzz_1e21_V_per_m2": 3.34, "asymmetry": 0.34, "isotope": "139La", "quadrupole_coupling_size_MHz": 16.6, "highest_NQR_line_MHz": 3.52}, "Ni": {"Vzz_1e21_V_per_m2": 4.27, "asymmetry": 0.17, "isotope": "61Ni", "quadrupole_coupling_size_MHz": 16.7, "highest_NQR_line_MHz": 8.41}, "Ir": {"Vzz_1e21_V_per_m2": 15.8, "asymmetry": 0.2, "Vzz_axis": "along b", "isotope": "191Ir", "quadrupole_coupling_size_MHz": 311, "highest_NQR_line_MHz": 157}}}, "structure": {"cell": {"a": 4.217, "b": 3.992, "c": 11.119}, "sites": [["La", "2a", 0, 0, 0], ["La", "2b", 0.5, 0, 0.2742], ["Ni", "2a", 0, 0, 0.7141], ["Ir", "2b", 0.5, 0, 0.5583]], "relaxed_in": "r²SCAN", "starting_structure": "a calculated one, made by putting other elements into a structure from the Materials Project or the Crystallography Open Database and relaxing it with the learned potential PET-OMat"}, "ground_state": {"method": "r²SCAN", "program": "our DFT code", "energy_above_hull_meV_per_atom": 27, "magnetic_order": "none"}, "notes_on_the_results": {"notes": ["By Löwdin's projections in our DFT code, Ir's d orbitals hold 8.17 electrons, and dxy + dx²−y² − (dxz + dyz)/2 − dz² is −0.04, with z along the axis of Vzz. These counts move charge from anions to cations, so they compare only between sites with like neighbours, and to about 0.03 electron. A positive imbalance makes Vzz more positive, but uneven p orbitals, which aren't counted, often outweigh it.", "The gradient at Ir is less sure than the known error says.", "The gradient at Ni is less sure than the known error says. In our repeats of gradients over 0.3 × 10²¹ V/m² that passed our other checks, our DFT code's and VASP's sizes differed by over a quarter at 17 of 48 sites of Ni, against 4% of the sites of most other elements.", "At La1, La2 and Ni, a coarser mesh of k-points may change the gradient by up to a quarter, or by 0.04 × 10²¹ V/m² where it is small.", "The remaining notes are on the crystal's structure and ground state.", "Another structure of this formula, one from OQMD in space group P2_1/m, lies 14 meV per atom below the crystal."]}, "run_times": {"this_property": ["Our DFT code, r²SCAN single point with electric field gradients (4 atoms, 11,172 k-points): 86 s on 16 vCPUs (Intel Xeon).", "Our DFT code, r²SCAN single point with electric field gradients on a coarser k-mesh as a check (4 atoms, 4,200 k-points): 2.4 min on 4 vCPUs (Intel Xeon).", "Our DFT code, r²SCAN single point (4 atoms, 2,304 k-points): 67 s on 4 vCPUs (AMD EPYC).", "Together these used 37 vCPU-minutes."]}}